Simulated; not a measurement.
{"formula": "RhAgZn6", "space_group": "Pmm2", "property": "relaxed structure and formation energy", "method": {"name": "r²SCAN", "program": "dft", "known_error": "On alloys and other crystals with few anions or none in our tests, it missed measured formation enthalpies by 0.05 eV per atom and volumes by 1.5% on average. Its competing phases and elements may have used any of our builds. Put on one zero, their energies agreed within 0.13 meV per atom in nine of ten, but about one magnetic run in fifty ended in another state."}, "notes": ["A learned potential took the relaxation's first steps, and DFT finished it. No distortion of lower symmetry was looked for, except any that an order of spins or orbitals brings, so the crystal may be unstable against one.", "The hull is built from a list of measured and predicted phases of these elements, in the same method. Most of those were relaxed by a learned potential and then loosely by DFT, which in a few left the potential's cell as it was.", "In our tests the cohesive energies of 22 transition metals missed by 0.4 eV per atom on average, and a compound carries its elements' errors in proportion.", "The states at the Fermi level are averaged over about 0.1 eV.", "A label such as Zn1 counts that element's sites, in the structure's order.", "The formation energy is relative to fcc Rh, fcc Ag and hcp Zn.", "Our list of phases has no other structure of this formula, so none was compared."], "structure": {"cell": {"a": 4.33, "b": 5.362, "c": 4.855}, "sites": [["Rh", "1a", 0, 0, 0], ["Ag", "1d", 0.5, 0.5, 0.3151], ["Zn", "1b", 0, 0.5, -0.0152], ["Zn", "1c", 0.5, 0, 0.3047], ["Zn", "2g", 0, 0.2374, 0.5011], ["Zn", "2h", 0.5, 0.2445, 0.8192]], "relaxed_in": "r²SCAN", "before_relaxation": {"source": "a calculated one from the Open Quantum Materials Database", "space_group": "Pmm2", "cell": {"a": 4.367, "b": 5.406, "c": 4.888}, "sites": [["Rh", "1a", 0, 0, 0], ["Ag", "1d", 0.5, 0.5, 0.3236], ["Zn", "1b", 0, 0.5, 0.0003], ["Zn", "1c", 0.5, 0, 0.3098], ["Zn", "2g", 0, 0.2373, 0.5065], ["Zn", "2h", 0.5, 0.245, 0.8258]]}}, "values": {"formation_energy_eV_per_atom": -0.192, "energy_above_hull_meV_per_atom": 39, "cohesive_energy_eV_per_atom": 2.33, "band_gap_eV": 0.0, "states_at_fermi_level_per_eV_per_atom": 0.27, "unenhanced_sommerfeld_coefficient_mJ_per_K2_per_mol_of_atoms": 0.64, "density_g_per_cm3": 8.88, "volume_Å3_per_atom": 14.09, "magnetic_order": "none", "dimensions_of_bonding": 3, "is_polar": true, "nearest_neighbours_Å": {"Zn–Zn": 2.55, "Rh–Zn": 2.62, "Ag–Zn": 2.68}, "neighbours": {"Rh": "12 Zn at 2.62 to 2.75 Å [anticuboctahedron]", "Ag": "12 Zn at 2.68 to 2.80 Å [anticuboctahedron]", "Zn1": "2 Rh at 2.68 Å, 8 Zn (4 at 2.69, 2 at 2.74 and 2 at 2.88 Å) and 2 Ag at 2.69 Å [anticuboctahedron]", "Zn2": "2 Rh at 2.62 Å, 2 Ag at 2.68 Å and 8 Zn (4 at 2.69, 2 at 2.70 and 2 at 2.82 Å) [anticuboctahedron]", "Zn3": "8 Zn at 2.55 to 2.88 Å, 2 Ag at 2.74 Å and 2 Rh at 2.74 and 2.75 Å [anticuboctahedron]", "Zn4": "8 Zn at 2.62 to 2.82 Å, 2 Rh at 2.68 Å and 2 Ag at 2.77 and 2.80 Å [anticuboctahedron]"}, "shortest_distances_of_other_pairs_Å": {"Rh–Ag": 3.77}, "lowest_mixture_of_other_formulas": [{"formula": "Rh2Zn11", "space_group": "I-43m", "share_of_atoms": 0.812, "formation_energy_eV_per_atom": -0.275, "structure_is_from": "the Materials Project"}, {"formula": "Ag2Zn", "space_group": "P-62m", "share_of_atoms": 0.188, "formation_energy_eV_per_atom": -0.038, "structure_is_from": "Alexandria"}], "energy_above_that_mixture_meV_per_atom": 39}, "notes_on_the_results": {"notes": ["No lower state came from starting with parallel or opposed spins."]}, "run_times": {"relaxation_and_ground_state": ["The learned potential PET-MAD, first guess at the structure, which DFT may not use (8 atoms): 15 s on 4 vCPUs (AMD EPYC).", "r²SCAN single point, 10 runs (8 atoms): from 8 s (320 k-points, light settings) to 21 s (784 k-points) on 4 vCPUs (AMD EPYC), summing to 2.5 min.", "r²SCAN single point, 4 runs (16 atoms, spin-polarised, light settings): from 13 s to 15 s (both of those: 168 k-points) on 16 vCPUs (AMD EPYC), summing to 57 s.", "r²SCAN relaxation, 2 runs (8 atoms): 14 s (784 k-points, 5 steps) and 16 s (336 k-points, 6 steps) on 16 vCPUs (AMD EPYC).", "r²SCAN single point with band energies (8 atoms, 420 k-points, bands at 320 k-points): 13 s on 16 vCPUs (AMD EPYC).", "Together these used 37 vCPU-minutes."]}}